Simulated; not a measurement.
{"formula": "Rb2NaZrCl6", "space_group": "Fm-3m", "property": "relaxed structure and formation energy", "method": {"name": "r²SCAN+rVV10", "program": "dft"}, "notes": ["A learned potential took the relaxation's first steps, and DFT finished it. No distortion of lower symmetry was looked for, except any that an order of spins or orbitals brings, so the crystal may be unstable against one.", "The hull is built from a list of measured and predicted phases of these elements, in the same method. Most of those were relaxed by a learned potential and then loosely by DFT, which in a few left the potential's cell as it was.", "In our tests the cohesive energies of 22 transition metals missed by 0.4 eV per atom on average, and a compound carries its elements' errors in proportion.", "Our list of phases has no other structure of this formula, so none was compared.", "Without a U, the gap in r²SCAN+rVV10 of a compound with moments on an open d shell can be several times too narrow.", "r²SCAN+rVV10 can choose the wrong magnetic order, or give one to a crystal that really has none."], "caution": "Some of these results are doubtful; see the notes after them.", "structure": {"cell": {"a": 10.385}, "sites": [["Rb", "8c", 0.25, 0.25, 0.25], ["Na", "4a", 0, 0, 0], ["Zr", "4b", 0.5, 0.5, 0.5], ["Cl", "24e", 0.2562, 0, 0]], "relaxed_in": "r²SCAN+rVV10", "before_relaxation": {"source": "a calculated one from the Alexandria database", "space_group": "Fm-3m", "cell": {"a": 10.621}, "sites": [["Rb", "8c", 0.25, 0.25, 0.25], ["Na", "4a", 0, 0, 0], ["Zr", "4b", 0.5, 0.5, 0.5], ["Cl", "24e", 0.2593, 0, 0]]}}, "values": {"formation_energy_eV_per_atom": -2.211, "energy_above_hull_meV_per_atom": 37, "cohesive_energy_eV_per_atom": 3.88, "band_gap_eV": 0.39, "gap_is_direct": false, "least_direct_gap_eV": 0.59, "density_g_per_cm3": 2.95, "volume_Å3_per_atom": 28.0, "magnetic_order": "ferromagnetic", "kind_of_order_is_decided_in_this_method": false, "net_moment_μB_per_formula_unit": 1.0, "dimensions_of_bonding": 3, "is_polar": false, "nearest_neighbours_Å": {"Zr–Cl": 2.53, "Na–Cl": 2.66, "Rb–Cl": 3.67}, "neighbours": {"Rb": "12 Cl at 3.67 Å [RbCl₁₂ cuboctahedron]", "Na": "6 Cl at 2.66 Å [NaCl₆ octahedron]", "Zr": "6 Cl at 2.53 Å [ZrCl₆ octahedron]", "Cl": "1 Zr at 2.53 Å, 1 Na at 2.66 Å and 4 Rb at 3.67 Å"}, "lowest_mixture_of_other_formulas": [{"formula": "Rb2ZrCl6", "space_group": "Fm-3m", "share_of_atoms": 0.45, "formation_energy_eV_per_atom": -2.348, "structure_is_from": "the Materials Project"}, {"formula": "NaCl", "space_group": "Fm-3m", "share_of_atoms": 0.2, "formation_energy_eV_per_atom": -2.147, "structure_is_from": "the Materials Project"}, {"formula": "RbCl", "space_group": "Pm-3m", "share_of_atoms": 0.2, "formation_energy_eV_per_atom": -2.282, "structure_is_from": "the Materials Project"}, {"formula": "ZrCl2", "space_group": "R3m", "share_of_atoms": 0.15, "formation_energy_eV_per_atom": -2.04, "structure_is_from": "the Materials Project"}], "energy_above_that_mixture_meV_per_atom": 37}, "notes_on_the_results": {"notes": ["Through its 6 Cl, Na shares corners with 6 Zr. Through its 6 Cl, Zr shares corners with 6 Na. That count leaves out Rb.", "The formation energy is relative to bcc Rb, bcc Na, ω-Zr (lower in r²SCAN+rVV10 than its usual form) and Cl₂ molecules.", "The RbCl in the mixture lies 5 meV per atom below its usual form, which is in space group Fm-3m (COD 9009736).", "The magnetic order is undecided, since the lowest states are too close to rank with confidence.", "A distortion to a lower symmetry strains the crystal by up to 2.1% and shifts atoms by up to 0.04 Å, which is averaged out in the structure that is given.", "The band gap is indirect, from a point near k = (0.91, 0.5, 0.06) to Γ. Both edges of the gap belong to the majority spin. The least direct gap within one spin lies at a point near k = (0.61, 0.27, 0.27). Here k is in the reciprocal axes of the conventional cell."], "on_the_method": {"known_error": "On compounds with a large volume per atom in our tests, it missed measured formation enthalpies by 0.06 eV per atom and volumes by 1.7% on average. Its competing phases and elements may have used any of our builds. Put on one zero, their energies agreed within 0.13 meV per atom in nine of ten, but about one magnetic run in fifty ended in another state."}}, "run_times": {"relaxation_and_ground_state": ["The learned potential PET-MAD, first guess at the structure, which DFT may not use (10 atoms): 13 s on 4 vCPUs (AMD EPYC).", "r²SCAN+rVV10 single point, 3 runs (10 atoms, spin-polarised): from 23 s (4×4×4 k-mesh, light settings) to 33 s (3×3×3 k-mesh) on 4 vCPUs (Intel Xeon), summing to 80 s.", "r²SCAN+rVV10 single point (20 atoms, 32 k-points, spin-polarised, light settings): 13 s on 16 vCPUs (Intel Xeon).", "r²SCAN+rVV10 relaxation, 3 runs (spin-polarised): from 11 s (10 atoms, 4×4×4 k-mesh, 6 steps) to 13 s (20 atoms, 36 k-points, 4 steps) on 16 vCPUs (Intel Xeon), summing to 36 s.", "r²SCAN+rVV10 single point, 9 runs: from 6 s (10 atoms, 4×4×4 k-mesh, light settings) to 23 s (20 atoms, 25 k-points, spin-polarised, light settings) on 4 vCPUs (Intel Xeon), summing to 2.3 min.", "r²SCAN+rVV10 single point, 5 runs (spin-polarised): from 7 s (10 atoms, 7×7×7 k-mesh) to 20 s (20 atoms, 32 k-points, light settings) on 16 vCPUs (Intel Xeon), summing to 69 s.", "r²SCAN+rVV10 single point with band energies, 2 runs (10 atoms, 5×5×5 k-mesh, spin-polarised): 11 s (bands at 34 k-points) and 16 s (bands at 61 k-points) on 16 vCPUs (Intel Xeon).", "Together these used 54 vCPU-minutes."]}}